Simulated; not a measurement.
{"capacitor": "A film of tetragonal (P4mm) BaTiO₃ (001), 17 cation planes thick, ending in TiO₂, at the polar bulk's lattice, between SrO-ended SrRuO₃(001) electrodes, with Hf in place of all the outermost cations at the top face", "model": "It's a periodic stack at 0 K, which starts as one domain with abrupt, coherent interfaces, though the search may move their outermost anions. One slab of the electrode joins the film's top to the next image's bottom, which shorts the capacitor. The cell's area is 15.7 Å², each plane has 1 of the film's cations, and the electrodes are strained onto it. All but three planes at each face of the film move sideways as one, so in its middle the octahedra can't tilt, nor the film polarise in its plane. Each electrode is centred on the fourfold axis of a simple perovskite's cell, and the stack is held to whatever symmetry it has.", "method": "Plane-wave PAW DFT in VASP 6.6.1 at 520 eV, with 6 irreducible k-points, Gaussian smearing of 0.15 eV and no spin. For each face the learned potential PET-MAD proposed structures, from the registries that keep a simple perovskite's fourfold axis, at one orientation of the electrode. The whole stack's atoms and its third cell vector were then relaxed in r²SCAN+rVV10, with PET-MAD proposing the steps. Every other method is a single point on that structure. A barrier is the distance from the Fermi level to the film's band edge, extrapolated to its outermost cations along the straight line of the electrostatic potential at its middle's atoms, whose slope is the field. In a polar (001) fluorite that line is fitted with a tail from each face, which falls to 31% a plane, so its field is the one that the middle would have without the faces' distortions. r²SCAN+rVV10's edges are those of a crystal that repeats the film's middle, on a Γ-centred mesh and without spin–orbit coupling. Each other method's edges are those, moved by its difference from r²SCAN+rVV10 in the bulk. r²SCAN+rVV10, PBEsol, LDA and RPBE, whose gaps are too small, are each self-consistent in the whole stack, as is TASK, whose gap is wider. The values with HSE06's edges keep r²SCAN+rVV10's potential and Fermi level in the stack. The polarisation is the Berry phase of the crystal that repeats the middle, and the displacement field adds the electrons' response to the film's field, by PBEsol's optical permittivity. A layer's offset is null where it lacks a fifth or more of the bulk's anions. A contact is a pair within 1.2 times the sum of its covalent radii, and isn't a bond where anions lie between two metals.", "known_errors": "These ideal interfaces miss our marks against measured ones, which are rough, oxidised and full of defects. Our 52 barriers with HSE06's edges are a mean of 0.6 eV (28%) off, counting three that we couldn't calculate as wholly wrong, and their changes between electrodes 0.47 eV (94%), with 71% of signs right. In GaN the Fermi level always came out too near the valence band, by up to 1.2 eV. In our own tests, HSE06 in the whole stack differed from its edges alone by a mean of 0.15 eV, and by up to 0.7 (25%). An electrode twice as thick moved two stacks' barriers by up to 0.07 eV (3%), and Quantum ESPRESSO matched VASP's PBEsol barriers to a mean of 0.01 eV (under 1%). The barriers' changes on switching also miss our mark. Eight are a mean of 0.7 eV (130%) from measured ones, which is worse than guessing no change. SrRuO₃'s screening length on BaTiO₃ is 2.1 and 3.4 times two measured ones. An electrode twice as thick moved two stacks' changes by 0.05 eV (14 and 10%). The four built-in voltages that we checked against measurements were a mean of 1.3 V (about 190%) off, and two had the wrong sign. These energies have no measured values to be checked against. Faces of nearly the same energy can have very different barriers, and the search can miss a lower one. Between HfO₂, Hf₀.₅Zr₀.₅O₂ and ZrO₂ on one electrode, beyond the usual shift between those films, 30% of the barriers differed by over 0.25 eV (14% of their mean), and the worst by 2.5 eV, which can reverse the change on switching. So such a difference may come from the face that was found, and not from the film or electrode.", "numerical_checks": {"polarised_upwards": "The relaxation took 7 DFT points, and left a largest force of 0.019 eV/Å. A single point with spin ended with moments of up to 1.48 µB, on Ru, and an energy 0.992 eV a cell lower. A finer k-mesh moves PBEsol's barriers by up to 0.015 eV (0.8% of its gap), and the voltage across the film from -0.710 to -0.712 V (by 0%). Spin moves r²SCAN+rVV10's barriers by up to 0.064 eV (2.9% of its gap), and the voltage across the film from -0.708 to -0.749 V (by 6%).", "polarised_downwards": "The relaxation took 8 DFT points, and left a largest force of 0.012 eV/Å. A single point with spin ended with moments of up to 1.51 µB, on Ru, and an energy 0.995 eV a cell lower. A finer k-mesh moves PBEsol's barriers by up to 0.022 eV (1.2% of its gap), and the voltage across the film from 0.592 to 0.599 V (by 1%). Spin moves r²SCAN+rVV10's barriers by up to 0.049 eV (2.2% of its gap), and the voltage across the film from 0.680 to 0.689 V (by 1%)."}, "doubts": ["Some of these results are doubtful; see the notes after them."], "the_film's_bulk": {"lattice": "stress-free", "atoms_in_its_cell": 5, "that_cell's_r²SCAN+rVV10_edges_A": [3.965, 3.965, 4.061], "angles_deg": [90.0, 90.0, 90.0], "gaps_eV": {"r²SCAN+rVV10": 2.23, "PBEsol": 1.83, "LDA": 1.78, "RPBE": 1.91, "TASK": 2.62, "HSE06": 3.33}, "the_polar_phase's_r²SCAN+rVV10_polarisation_across_the_film_uC_per_cm2": 34.4, "its_PBEsol_optical_permittivity": 5.65}, "the_electrodes": {"crystal": "cubic perovskite SrRuO₃", "face": "SrO-ended SrRuO₃(001)", "r²SCAN+rVV10_bulk_a_b_c_A": [3.919, 3.919, 3.919], "principal_strains_to_fit_the_film_percent": [1.2, 1.2], "atomic_planes": 7, "atoms_in_its_first_plane": {"Sr": 1, "O": 1}}, "on_switching": {"about": "Each electrode keeps one registry in both polarities, but its bonding can change. The effective screening length is ε₀ times the barrier's change over the displacement field's, and is negative where that bonding outweighs the imperfect screening.", "the_bottom_electrode": {"electron_barrier_with_the_polarisation_pointing_away_less_towards_it_eV": {"r²SCAN+rVV10": 0.8, "PBEsol": 0.72, "LDA": 0.7, "RPBE": 0.73, "TASK": 0.89, "the_methods_agree_in_sign": "yes", "PBEsol_on_a_finer_k-mesh": 0.72, "r²SCAN+rVV10_with_spin": 0.82}, "r²SCAN+rVV10_effective_screening_length_A": 0.154}, "the_top_electrode": {"electron_barrier_with_the_polarisation_pointing_away_less_towards_it_eV": {"r²SCAN+rVV10": 0.59, "PBEsol": 0.58, "LDA": 0.59, "RPBE": 0.6, "TASK": 0.7, "the_methods_agree_in_sign": "yes", "PBEsol_on_a_finer_k-mesh": 0.59, "r²SCAN+rVV10_with_spin": 0.62}, "r²SCAN+rVV10_effective_screening_length_A": 0.115}, "built-in_voltage_as_the_top's_electron_barrier_less_the_bottom's_interpolated_to_no_displacement_field_V": {"r²SCAN+rVV10": -0.03, "PBEsol": -0.08, "LDA": -0.08, "RPBE": -0.07, "TASK": -0.04, "the_methods_agree_in_sign": "too close to tell"}, "mean_of_the_two_electron_barriers_upwards_less_downwards_eV": {"r²SCAN+rVV10": 0.1, "PBEsol": 0.07, "LDA": 0.06, "RPBE": 0.06, "TASK": 0.1, "the_methods_agree_in_sign": "yes"}, "energy_polarised_upwards_less_downwards_J_per_m2": {"r²SCAN+rVV10": 0.04, "PBEsol": 0.03, "LDA": 0.03, "RPBE": 0.04, "the_methods_agree_in_sign": "yes", "PBEsol_on_a_finer_k-mesh": 0.03, "r²SCAN+rVV10_with_spin": 0.04}, "r²SCAN+rVV10_voltage_on_the_top_electrode_that_would_make_both_equally_stable_to_first_order_V": -0.08}, "what_the_change_does": {"about": "These are against the same capacitor with no change. The changed face was searched afresh, so they include any change in its reconstruction or registry, which can outweigh a small change's own effect.", "without_the_change": "It stays polar, with 62% of the bulk's polarisation across its middle.", "polarised_upwards": {"outcome": "It stays polar, with 68% of the bulk's polarisation across its middle.", "shift_of_the_top's_electron_barrier_eV": {"r²SCAN+rVV10": 0.04, "PBEsol": -0.04, "LDA": -0.05, "RPBE": -0.03, "TASK": 0.03, "the_methods_agree_in_sign": "too close to tell"}}, "polarised_downwards": {"outcome": "It stays polar, with 72% of the bulk's polarisation across its middle.", "shift_of_the_top's_electron_barrier_eV": {"r²SCAN+rVV10": -0.08, "PBEsol": -0.1, "LDA": -0.1, "RPBE": -0.08, "TASK": -0.06, "the_methods_agree_in_sign": "yes"}}}, "polarised_upwards": {"outcome": "It stays polar, with 68% of the bulk's polarisation across its middle.", "between_the_outermost_cation_planes_A": 32.32, "barriers_at_the_bottom_and_top_eV": {"HSE06's edges on r²SCAN+rVV10's line-up": {"for_electrons": [1.52, 0.81], "for_holes": [1.79, 2.5]}, "r²SCAN+rVV10": {"for_electrons": [1.13, 0.42], "for_holes": [1.08, 1.78]}, "PBEsol": {"for_electrons": [0.85, 0.14], "for_holes": [0.95, 1.66]}, "LDA": {"for_electrons": [0.8, 0.1], "for_holes": [0.96, 1.66]}, "RPBE": {"for_electrons": [0.92, 0.2], "for_holes": [0.97, 1.69]}, "TASK": {"for_electrons": [1.36, 0.55], "for_holes": [1.25, 2.06]}, "PBEsol_on_a_finer_k-mesh": {"for_electrons": [0.87, 0.15], "for_holes": [0.94, 1.65]}, "r²SCAN+rVV10_with_spin": {"for_electrons": [1.11, 0.36], "for_holes": [1.1, 1.85]}}, "upward_field_in_the_film_MV_per_cm": {"r²SCAN+rVV10": -2.2, "PBEsol": -2.2, "LDA": -2.2, "RPBE": -2.2, "TASK": -2.5}, "r²SCAN+rVV10_in_the_middle": {"upward_polarisation_of_its_structure_at_no_field_uC_per_cm2": 23.3, "upward_displacement_field_uC_per_cm2": 22.2, "strain_across_the_film_percent": -0.9}, "r²SCAN+rVV10_cation_planes_from_the_bottom": {"height_A": [0.0, 1.98, 4.03, 5.99, 8.05, 10.01, 12.08, 14.03, 16.1, 18.06, 20.13, 22.08, 24.15, 26.11, 28.18, 30.15, 32.32], "cations'_offset_above_their_layer's_anions_A": [0.1, 0.08, 0.09, 0.08, 0.09, 0.07, 0.09, 0.07, 0.09, 0.07, 0.09, 0.07, 0.09, 0.07, 0.09, 0.09, 0.13], "that_offset_in_the_bulk_A": [0.14, 0.13, 0.14, 0.13, 0.14, 0.13, 0.14, 0.13, 0.14, 0.13, 0.14, 0.13, 0.14, 0.13, 0.14, 0.13, 0.14], "states_at_the_Fermi_level_per_eV_and_cation": [0.042, 0.0016, 0.0015, 3.6e-05, 7.5e-05, 1.4e-06, 4.2e-06, 7.1e-08, 8.3e-07, 2.8e-08, 4.6e-06, 3.9e-07, 6.4e-05, 9.4e-06, 0.001, 0.00064, 0.016], "cations'_mean_Bader_charge_e": [2.3, 1.56, 2.3, 1.56, 2.3, 1.56, 2.3, 1.56, 2.3, 1.56, 2.3, 1.56, 2.3, 1.56, 2.3, 1.56, 2.57]}, "r²SCAN+rVV10_interfaces": {"bottom": {"outermost_cations_to_the_electrode's_first_plane_A": 1.95, "that_plane's_buckling_A": 0.07, "outermost_non-metals'_heights_beyond_those_cations_A": {"O": [0.1, 0.1]}, "contacts_from_the_film_to_the_electrode": [{"pair": "Ti–O", "per_nm2": 6.4, "shortest_and_mean_A": [1.99, 1.99]}, {"pair": "O–Sr", "per_nm2": 25.4, "shortest_and_mean_A": [2.69, 2.69]}, {"pair": "Ti–Sr", "per_nm2": 25.4, "shortest_and_mean_A": [3.4, 3.4]}, {"pair": "Ba–Sr", "per_nm2": 6.4, "shortest_and_mean_A": [3.9, 3.9]}], "Bader_charge_of_the_electrode's_nearer_half_e_per_nm2": 1.62, "outermost_non-metals'_mean_Bader_charges_e": {"O": -1.31}, "search": "Of 2 structures relaxed on PET-MAD, no other was distinct and low enough to try in DFT."}, "top": {"outermost_cations_to_the_electrode's_first_plane_A": 2.09, "that_plane's_buckling_A": 0.16, "outermost_non-metals'_heights_beyond_those_cations_A": {"O": [-0.13, -0.13]}, "contacts_from_the_film_to_the_electrode": [{"pair": "Hf–O", "per_nm2": 6.4, "shortest_and_mean_A": [2.01, 2.01]}, {"pair": "O–Sr", "per_nm2": 25.4, "shortest_and_mean_A": [3.04, 3.04]}, {"pair": "Hf–Sr", "per_nm2": 25.4, "shortest_and_mean_A": [3.54, 3.54]}, {"pair": "Ba–Sr", "per_nm2": 6.4, "shortest_and_mean_A": [4.35, 4.35]}], "Bader_charge_of_the_electrode's_nearer_half_e_per_nm2": 0.02, "outermost_non-metals'_mean_Bader_charges_e": {"O": -1.37}, "search": "Of 2 structures relaxed on PET-MAD, no other was distinct and low enough to try in DFT."}}, "r²SCAN+rVV10_structure": {"formula": "Ti8O36Ba8Hf1Sr4Ru3", "cell_A": [[3.965, 0.0, 0.0], [0.0, 3.965, 0.0], [0.0, 0.0, 48.074]], "atoms_x_y_z_A": "O 1.98 1.98 -5.90; Sr 0.00 0.00 -5.86; O 0.00 1.98 -3.95; O 1.98 0.00 -3.95; Ru 1.98 1.98 -3.91; O 1.98 1.98 -1.99; Sr 0.00 0.00 -1.92; O 1.98 0.00 -0.10; O 0.00 1.98 -0.10; Ti 1.98 1.98 0.00; O 1.98 1.98 1.90; Ba 0.00 0.00 1.98; O 1.98 0.00 3.94; O 0.00 1.98 3.94; Ti 1.98 1.98 4.03; O 1.98 1.98 5.91; Ba 0.00 0.00 5.99; O 1.98 0.00 7.96; O 0.00 1.98 7.96; Ti 1.98 1.98 8.05; O 1.98 1.98 9.94; Ba 0.00 0.00 10.01; O 1.98 0.00 11.98; O 0.00 1.98 11.98; Ti 1.98 1.98 12.08; O 1.98 1.98 13.96; Ba 0.00 0.00 14.03; O 1.98 0.00 16.01; O 0.00 1.98 16.01; Ti 1.98 1.98 16.10; O 1.98 1.98 17.98; Ba 0.00 0.00 18.06; O 1.98 0.00 20.03; O 0.00 1.98 20.03; Ti 1.98 1.98 20.13; O 1.98 1.98 22.01; Ba 0.00 0.00 22.08; O 1.98 0.00 24.06; O 0.00 1.98 24.06; Ti 1.98 1.98 24.15; O 1.98 1.98 26.03; Ba 0.00 0.00 26.11; O 1.98 0.00 28.09; O 0.00 1.98 28.09; Ti 1.98 1.98 28.18; O 1.98 1.98 30.05; Ba 0.00 0.00 30.15; O 1.98 0.00 32.19; O 0.00 1.98 32.19; Hf 1.98 1.98 32.32; O 1.98 1.98 34.33; Sr 0.00 0.00 34.49; O 0.00 1.98 36.29; O 1.98 0.00 36.29; Ru 1.98 1.98 36.35; O 1.98 1.98 38.30; Sr 0.00 0.00 38.34; O 0.00 1.98 40.23; O 1.98 0.00 40.23; Ru 1.98 1.98 40.25"}}, "polarised_downwards": {"outcome": "It stays polar, with 72% of the bulk's polarisation across its middle.", "between_the_outermost_cation_planes_A": 32.36, "barriers_at_the_bottom_and_top_eV": {"HSE06's edges on r²SCAN+rVV10's line-up": {"for_electrons": [0.73, 1.41], "for_holes": [2.59, 1.91]}, "r²SCAN+rVV10": {"for_electrons": [0.34, 1.02], "for_holes": [1.87, 1.19]}, "PBEsol": {"for_electrons": [0.13, 0.72], "for_holes": [1.68, 1.09]}, "LDA": {"for_electrons": [0.1, 0.68], "for_holes": [1.66, 1.08]}, "RPBE": {"for_electrons": [0.19, 0.81], "for_holes": [1.7, 1.09]}, "TASK": {"for_electrons": [0.46, 1.25], "for_holes": [2.14, 1.36]}, "PBEsol_on_a_finer_k-mesh": {"for_electrons": [0.14, 0.74], "for_holes": [1.66, 1.06]}, "r²SCAN+rVV10_with_spin": {"for_electrons": [0.29, 0.98], "for_holes": [1.92, 1.23]}}, "upward_field_in_the_film_MV_per_cm": {"r²SCAN+rVV10": 2.1, "PBEsol": 1.8, "LDA": 1.8, "RPBE": 1.9, "TASK": 2.4}, "r²SCAN+rVV10_in_the_middle": {"upward_polarisation_of_its_structure_at_no_field_uC_per_cm2": -24.6, "upward_displacement_field_uC_per_cm2": -23.5, "strain_across_the_film_percent": -0.8}, "r²SCAN+rVV10_cation_planes_from_the_bottom": {"height_A": [0.0, 2.05, 4.01, 6.08, 8.04, 10.11, 12.07, 14.14, 16.1, 18.17, 20.13, 22.2, 24.16, 26.22, 28.2, 30.22, 32.36], "cations'_offset_above_their_layer's_anions_A": [-0.06, -0.09, -0.1, -0.08, -0.1, -0.08, -0.1, -0.08, -0.1, -0.08, -0.1, -0.08, -0.1, -0.09, -0.09, -0.08, -0.19], "that_offset_in_the_bulk_A": [-0.14, -0.13, -0.14, -0.13, -0.14, -0.13, -0.14, -0.13, -0.14, -0.13, -0.14, -0.13, -0.14, -0.13, -0.14, -0.13, -0.14], "states_at_the_Fermi_level_per_eV_and_cation": [0.07, 0.0012, 0.0045, 3.1e-05, 0.0003, 1.8e-06, 2.1e-05, 1.2e-07, 1.9e-06, 3.4e-08, 1.9e-06, 5.1e-07, 2.7e-05, 1.4e-05, 0.00057, 0.00078, 0.017], "cations'_mean_Bader_charge_e": [2.29, 1.56, 2.3, 1.56, 2.3, 1.56, 2.3, 1.56, 2.3, 1.56, 2.3, 1.56, 2.3, 1.56, 2.3, 1.54, 2.58]}, "r²SCAN+rVV10_interfaces": {"bottom": {"outermost_cations_to_the_electrode's_first_plane_A": 1.88, "that_plane's_buckling_A": 0.09, "outermost_non-metals'_heights_beyond_those_cations_A": {"O": [-0.06, -0.06]}, "contacts_from_the_film_to_the_electrode": [{"pair": "Ti–O", "per_nm2": 6.4, "shortest_and_mean_A": [1.83, 1.83]}, {"pair": "O–Sr", "per_nm2": 25.4, "shortest_and_mean_A": [2.81, 2.81]}, {"pair": "Ti–Sr", "per_nm2": 25.4, "shortest_and_mean_A": [3.4, 3.4]}, {"pair": "Ba–Sr", "per_nm2": 6.4, "shortest_and_mean_A": [3.97, 3.97]}], "Bader_charge_of_the_electrode's_nearer_half_e_per_nm2": 0.85, "outermost_non-metals'_mean_Bader_charges_e": {"O": -1.31}, "search": "Of 2 structures relaxed on PET-MAD, no other was distinct and low enough to try in DFT."}, "top": {"outermost_cations_to_the_electrode's_first_plane_A": 2.12, "that_plane's_buckling_A": 0.06, "outermost_non-metals'_heights_beyond_those_cations_A": {"O": [0.19, 0.19]}, "contacts_from_the_film_to_the_electrode": [{"pair": "Hf–O", "per_nm2": 6.4, "shortest_and_mean_A": [2.15, 2.15]}, {"pair": "O–Sr", "per_nm2": 25.4, "shortest_and_mean_A": [2.75, 2.75]}, {"pair": "Hf–Sr", "per_nm2": 25.4, "shortest_and_mean_A": [3.5, 3.5]}, {"pair": "Ba–Sr", "per_nm2": 6.4, "shortest_and_mean_A": [4.23, 4.23]}], "Bader_charge_of_the_electrode's_nearer_half_e_per_nm2": 1.4, "outermost_non-metals'_mean_Bader_charges_e": {"O": -1.37}, "search": "Of 2 structures relaxed on PET-MAD, no other was distinct and low enough to try in DFT."}}, "r²SCAN+rVV10_structure": {"formula": "Hf1O36Ba8Ti8Sr4Ru3", "cell_A": [[3.965, 0.0, 0.0], [0.0, 3.965, 0.0], [0.0, 0.0, 48.063]], "atoms_x_y_z_A": "Ru 1.98 1.98 -7.72; O 0.00 1.98 -7.71; O 1.98 0.00 -7.71; Sr 0.00 0.00 -5.80; O 1.98 1.98 -5.78; Ru 1.98 1.98 -3.83; O 0.00 1.98 -3.78; O 1.98 0.00 -3.78; Sr 0.00 0.00 -1.92; O 1.98 1.98 -1.83; Ti 1.98 1.98 0.00; O 1.98 0.00 0.06; O 0.00 1.98 0.06; Ba 0.00 0.00 2.05; O 1.98 1.98 2.13; Ti 1.98 1.98 4.01; O 1.98 0.00 4.11; O 0.00 1.98 4.11; Ba 0.00 0.00 6.08; O 1.98 1.98 6.16; Ti 1.98 1.98 8.04; O 1.98 0.00 8.14; O 0.00 1.98 8.14; Ba 0.00 0.00 10.11; O 1.98 1.98 10.19; Ti 1.98 1.98 12.07; O 1.98 0.00 12.17; O 0.00 1.98 12.17; Ba 0.00 0.00 14.14; O 1.98 1.98 14.22; Ti 1.98 1.98 16.10; O 1.98 0.00 16.20; O 0.00 1.98 16.20; Ba 0.00 0.00 18.17; O 1.98 1.98 18.25; Ti 1.98 1.98 20.13; O 1.98 0.00 20.23; O 0.00 1.98 20.23; Ba 0.00 0.00 22.20; O 1.98 1.98 22.28; Ti 1.98 1.98 24.16; O 1.98 0.00 24.26; O 0.00 1.98 24.26; Ba 0.00 0.00 26.22; O 1.98 1.98 26.31; Ti 1.98 1.98 28.20; O 1.98 0.00 28.29; O 0.00 1.98 28.29; Ba 0.00 0.00 30.22; O 1.98 1.98 30.30; Hf 1.98 1.98 32.36; O 1.98 0.00 32.55; O 0.00 1.98 32.55; Sr 0.00 0.00 34.46; O 1.98 1.98 34.51; Ru 1.98 1.98 36.44; O 0.00 1.98 36.47; O 1.98 0.00 36.47; Sr 0.00 0.00 38.39; O 1.98 1.98 38.42"}}, "notes_on_the_results": {"doubts": ["With the film polarised upwards, in PBEsol, LDA and RPBE a band edge at a face is within 0.3 eV of the Fermi level or past it, which may pin those methods there.", "With the film polarised downwards, in PBEsol, LDA and RPBE a band edge at a face is within 0.3 eV of the Fermi level or past it, which may pin those methods there.", "In the capacitor that it's compared with, in PBEsol, LDA and RPBE a band edge at a face is within 0.3 eV of the Fermi level or past it, which may pin those methods there."]}, "run_times": ["r²SCAN+rVV10 relaxation of the film's bulk crystal in VASP (5 atoms): 494 s on 32 vCPUs (AMD EPYC).", "r²SCAN+rVV10, PBEsol, LDA, RPBE, TASK band edges of the film's bulk crystal in VASP (5 atoms): 51 s on 32 vCPUs (AMD EPYC).", "HSE06 band edges of the film's bulk crystal in VASP (5 atoms): 881 s on 32 vCPUs (AMD EPYC).", "r²SCAN+rVV10 Berry phases and PBEsol optical permittivity of the film's bulk crystal in VASP (5 atoms): 1,003 s on 32 vCPUs (AMD EPYC).", "r²SCAN+rVV10 relaxation of an electrode's bulk crystal in VASP (5 atoms): 482 s on 16 vCPUs (AMD EPYC).", "search for an interface's structure with the learned potential PET-MAD, 4 runs (35 atoms): 36 to 42 s each on 8 vCPUs (AMD EPYC).", "first relaxation of a capacitor with the learned potential PET-MAD, 3 runs (60 atoms): 15 to 16 s each on 8 vCPUs (AMD EPYC, Intel Xeon).", "r²SCAN+rVV10 relaxation of a capacitor in VASP, with steps from PET-MAD, 4 runs (60 atoms): 1,025 to 3,067 s each on 32 vCPUs (AMD EPYC).", "r²SCAN+rVV10 single point of a capacitor in VASP, with Bader charges by critic2, 3 runs (60 atoms): 382 to 400 s each on 32 vCPUs (AMD EPYC, Intel Xeon).", "PBEsol, LDA, RPBE single points of a capacitor in VASP, 3 runs (60 atoms): 303 to 465 s each on 32 vCPUs (AMD EPYC).", "PBEsol single point of a capacitor in VASP, 3 runs (60 atoms): 280 to 379 s each on 32 vCPUs (AMD EPYC, Intel Xeon).", "r²SCAN+rVV10 single point of a capacitor with spin in VASP, 3 runs (60 atoms): 1,134 to 1,697 s each on 32 vCPUs (AMD EPYC, Intel Xeon).", "TASK single point of a capacitor in VASP, 3 runs (60 atoms): 320 to 443 s each on 32 vCPUs (AMD EPYC, Intel Xeon).", "r²SCAN+rVV10 band edges and Berry phase of a crystal that repeats the film's middle in VASP, 3 runs (5 atoms): 96 to 121 s each on 32 vCPUs (AMD EPYC)."]}